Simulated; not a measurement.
{"formula": "VSbO2F6", "space_group": "P-1", "property": "band gap under pressure", "method": {"name": "r²SCAN+rVV10, from cells of slightly less and more volume with the shape and atoms relaxed, at 0 K", "program": "dft", "known_error": "In our tests of r²SCAN on nine mostly stiff crystals without moments, the gap's dE/d ln V was on average 1.0 eV from the measured one and its dE/dP 7 meV per GPa, though a soft crystal's error per GPa can be many times that."}, "notes": ["Its molecules, chains or layers are only weakly bound to one another, so the modulus, and any slope per GPa, is rough.", "The slopes leave out spin–orbit coupling, which can change them.", "The remaining notes are on the crystal's structure and ground state.", "In our tests on thirteen oxides of pentavalent V, the gap in r²SCAN was from 13% narrower than the measured one to 30% wider, and more often wider."], "caution": "The crystal's structure or ground state is in some doubt; see the notes after the results.", "structure": {"cell": {"a": 5.611, "b": 6.834, "c": 7.135, "alpha": 93.02, "beta": 69.89, "gamma": 90.18}, "sites": [["V", "2i", 0.1715, 0.2067, 0.2226], ["Sb", "2i", 0.3907, 0.7528, 0.2549], ["O", "2i", 0.1451, 0.9641, 0.2601], ["O", "2i", 0.4543, 0.2215, 0.0411], ["F", "2i", 0.0306, 0.7488, 0.9042], ["F", "2i", 0.166, 0.5658, 0.2039], ["F", "2i", 0.2228, 0.7391, 0.5359], ["F", "2i", 0.2333, 0.3024, 0.4296], ["F", "2i", 0.3898, 0.0537, 0.7089], ["F", "2i", 0.3784, 0.4459, 0.7571]], "relaxed_in": "r²SCAN+rVV10", "starting_structure": "a calculated one from the Open Quantum Materials Database"}, "values": {"gap_slope_with_pressure_meV_per_GPa": -95.8, "gap_slope_with_log_volume_eV": 1.54, "least_direct_gap_slope_with_log_volume_eV": 1.37, "hydrostatic_bulk_modulus_GPa": 16.1}, "ground_state": {"method": "r²SCAN+rVV10", "program": "dft", "energy_above_hull_meV_per_atom": 0, "band_gap_eV": 3.54, "band_gap_with_spin_orbit_eV": 3.54, "magnetic_order": "none"}, "notes_on_the_results": {"notes": ["With 2% less and more volume (steps of 0.02 in ln V), and the shape and atoms relaxed, the pressure changes by +0.37 and −0.27 GPa, which is a bulk modulus of 16.1 GPa. Each 1% of volume changes a by 0.36%, b by 0.37% and c by 0.29%, and the angles too.", "The r²SCAN+rVV10 gap changes by −30 meV when squeezed and by +32 meV when stretched, so dE/d ln V is 1.54 eV and dE/dP is −95.8 meV per GPa.", "The least direct gap changes by −26 meV when squeezed and by +29 meV when stretched, so its dE/d ln V is 1.37 eV and its dE/dP is −84.7 meV per GPa.", "The remaining notes are on the crystal's structure and ground state.", "The crystal's relaxation moved far from the starting structure."]}, "run_times": {"this_property": ["r²SCAN+rVV10 relaxation in a fixed cell, 11 runs (20 atoms, 160 k-points): from 16 s (1 step) to 43 s (7 steps) on 16 vCPUs (AMD EPYC), summing to 6.0 min.", "r²SCAN+rVV10 single point with band energies, 3 runs (20 atoms, 36 k-points, bands at 72 k-points): 10 to 14 s each on 16 vCPUs, summing to 34 s.", "Together these used 1.7 vCPU-hours."]}}